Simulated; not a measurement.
{"formula": "Sc5CoGa2", "space_group": "Pbam", "property": "a calculation that gave no result", "of": {"calculation": "magnetocrystalline anisotropy", "settings": {"functional": "r2SCAN", "self-consistent": false}}, "method": {"name": "magnetocrystalline anisotropy, for the crystal as relaxed in r²SCAN", "program": "dft"}, "notes": ["The remaining notes are on the crystal's structure and ground state.", "r²SCAN puts the magnetic metals Cr, Fe and Co too low in energy beside many of their compounds, so one that has been made can seem unstable, most of all where that element is among its competing phases.", "r²SCAN can give a metal moments that are too large, or that the real one lacks, and can choose the wrong order."], "caution": "The crystal's structure or ground state is in some doubt; see the notes after the results.", "structure": {"cell": {"a": 6.08, "b": 11.428, "c": 4.486}, "sites": [["Sc", "2a", 0, 0, 0], ["Sc", "4g", 0.1218, 0.2814, 0], ["Sc", "4h", 0.1727, 0.5955, 0.5], ["Co", "2c", 0, 0.5, 0], ["Ga", "4h", 0.1302, 0.8498, 0.5]], "relaxed_in": "r²SCAN", "starting_structure": "a calculated one from the Alexandria database"}, "ground_state": {"method": "r²SCAN", "program": "dft", "energy_above_hull_meV_per_atom": 58, "magnetic_order": "antiferromagnetic", "kind_of_order_is_decided_in_this_method": false}, "notes_on_the_results": {"notes": ["The anisotropy is not settled, since its moments vanish in this functional.", "The remaining notes are on the crystal's structure and ground state.", "The magnetic order is undecided, since the lowest states are too close to rank with confidence."]}, "run_times": {"this_calculation": ["r²SCAN single point with force-theorem magnetic anisotropy, stopped by an error, 3 runs (16 atoms, 162 k-points, spin-polarised): 1.9 to 8.6 min each on 16 vCPUs (AMD EPYC), summing to 14 min."]}}